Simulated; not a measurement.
{"formula": "SrMgCo(PO4)2", "space_group": "P-1", "property": "orbital make-up of the electronic states", "method": {"name": "r²SCAN+U (U = 2.3 eV on Co), with Löwdin's projections of the states", "program": "our DFT code", "known_error": "In our tests on eleven compounds of Cr to Ni, VASP's U, which acts on other orbitals than our DFT code's, gave the d states 1 to 9 points more of the valence edge, in one made the lowest empty state another band's, and moved the d states' centre up by up to 0.4 eV and the anion's p down by up to 0.6 in the five where those were compared, while another choice of orbitals often changes a share by 10 to 60% of itself."}, "notes": ["Our DFT code projects the states on free atoms' orbitals, made orthogonal by Löwdin's method, and our own script averages over energy, so counts and shares are approximate.", "A shell's centre is the mean energy of the middle 80% of its filled states, over all its element's atoms, and its marks are the means around their 10% and 90% points. Its count includes its share of the bonds, so a formally empty shell has one too.", "What a shell has below the lowest energy that is counted, as in the 2s bands of N, O and F, is left out, so its count can be short.", "Energies are from the valence-band top, and states are counted down to −12 eV. A shell may have gaps between its marks, so its centre is a mean and needn't be a level. Weight in a distant band can pull a mark far out, and the centre too.", "The U lowers the filled states of the shell that it acts on and raises the empty ones, so these figures depend on its size.", "The shares of the highest filled and the lowest empty state are means over any states that are degenerate with them. Those within 0.3 eV can differ, since a flatter band nearby can outweigh that state.", "The rest of the states lies in shells that aren't named, such as most elements' outer s, or in no orbital, as between the atoms. Most metals' empty p shells aren't projected on, so their neighbours' counts and shares take in part of that weight.", "The empty d shell of Sr is projected on for the shares, and not for the counts.", "The d shell of Sr is wide enough to take in part of the neighbours' states, so its weight in the filled states can be too high.", "The remaining notes are on the crystal's structure and ground state.", "In our tests on oxides, the gap in r²SCAN with a U missed measured ones by 0.5 eV on average, and was about as often too wide as too narrow.", "r²SCAN+U can choose the wrong magnetic order, or give one to a crystal that really has none."], "caution": "The crystal's structure or ground state is in some doubt; see the notes after the results.", "structure": {"cell": {"a": 5.5, "b": 6.748, "c": 9.223, "alpha": 110.5, "beta": 101.31, "gamma": 97.89}, "sites": [["Sr", "2i", 0.241, 0.199, 0.4428], ["Mg", "2i", 0.496, 0.4036, 0.1549], ["Co", "2i", 0.1348, 0.8503, 0.0568], ["P", "2i", 0.1101, 0.574, 0.2617], ["P", "2i", 0.3449, 0.0259, 0.8017], ["O", "2i", 0.1226, 0.4108, 0.0965], ["O", "2i", 0.1205, 0.9493, 0.8628], ["O", "2i", 0.1462, 0.4807, 0.7023], ["O", "2i", 0.1549, 0.8033, 0.2635], ["O", "2i", 0.2499, -0.0001, 0.6292], ["O", "2i", 0.3379, 0.5481, 0.3763], ["O", "2i", 0.4544, 0.1159, 0.1874], ["O", "2i", 0.4877, 0.2625, 0.9181]], "relaxed_in": "r²SCAN+U (U = 2.3 eV on Co)", "starting_structure": "a calculated one from the Materials Project"}, "values": {"filled_shells": {"Co 3d": {"electrons_per_atom": 7.2, "centre_eV": -2.2, "lower_mark_eV": -5.2, "upper_mark_eV": -0.1}, "P 3p": {"electrons_per_atom": 1.0, "centre_eV": -5.59, "lower_mark_eV": -6.5, "upper_mark_eV": -3.2}, "O 2p": {"electrons_per_atom": 5.1, "centre_eV": -3.34, "lower_mark_eV": -6.6, "upper_mark_eV": -1.0}}, "shares_within_0.3_eV_of_the_valence_band_top_percent": {"Co 3d": 67, "O 2p": 31, "the rest": 1}, "shares_within_0.3_eV_of_the_conduction_band_bottom_percent": {"Co 3d": 94, "O 2p": 4, "the rest": 2}, "shares_of_the_highest_filled_state_percent": {"Co 3d": 73, "O 2p": 25, "the rest": 1}, "shares_of_the_lowest_empty_state_percent": {"Co 3d": 93, "O 2p": 5, "the rest": 2}}, "ground_state": {"method": "r²SCAN+U", "program": "our DFT code", "energy_above_hull_meV_per_atom": 9, "magnetic_order": "antiferromagnetic"}, "notes_on_the_results": {"notes": ["The remaining notes are on the crystal's structure and ground state.", "The electrons with a U may settle in several states, and this is the lowest that a search found in this cell."]}, "run_times": {"this_property": ["Our DFT code, r²SCAN+U single point with density of states, 2 runs (52 atoms, 36 k-points, 336-point k-mesh for the density of states, spin-polarised): 5.9 to 6.1 min each on 16 vCPUs (AMD EPYC).", "Of these, the runs added for the analysis of the shells (methods run: r²SCAN+U) used 97 vCPU-minutes.", "Of these, the runs added for the analysis of the band edges (methods run: r²SCAN+U) used 95 vCPU-minutes.", "A calculation may also rest on runs that weren't added for it."]}}